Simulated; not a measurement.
{"formula": "FrCoAlF6", "space_group": "Imma", "property": "orbital make-up of the electronic states", "method": {"name": "r²SCAN+U (U = 2.3 eV on Co), with Löwdin's projections of the states", "program": "our DFT code", "known_error": "In our tests on eleven compounds of Cr to Ni, VASP's U, which acts on other orbitals than our DFT code's, gave the d states 1 to 9 points more of the valence edge, in one made the lowest empty state another band's, and moved the d states' centre up by up to 0.4 eV and the anion's p down by up to 0.6 in the five where those were compared, while another choice of orbitals often changes a share by 10 to 60% of itself."}, "notes": ["Our DFT code projects the states on free atoms' orbitals, made orthogonal by Löwdin's method, and our own script averages over energy, so counts and shares are approximate.", "A shell's centre is the mean energy of the middle 80% of its filled states, over all its element's atoms, and its marks are the means around their 10% and 90% points. Its count includes its share of the bonds, so a formally empty shell has one too.", "What a shell has below the lowest energy that is counted, as in the 2s bands of N, O and F, is left out, so its count can be short.", "Energies are from the valence-band top, and states are counted down to −12 eV. A shell may have gaps between its marks, so its centre is a mean and needn't be a level. Weight in a distant band can pull a mark far out, and the centre too.", "The U lowers the filled states of the shell that it acts on and raises the empty ones, so these figures depend on its size.", "The shares of the highest filled and the lowest empty state are means over any states that are degenerate with them. Those within 0.3 eV can differ, since a flatter band nearby can outweigh that state.", "The rest of the states lies in shells that aren't named, such as most elements' outer s, or in no orbital, as between the atoms. Most metals' empty p shells aren't projected on, so their neighbours' counts and shares take in part of that weight.", "The values leave out spin–orbit coupling.", "The remaining notes are on the crystal's structure and ground state.", "Nearly all the compounds of Fr from which the hull is built are copies of like elements' compounds, so a missing competing phase is likelier than usual.", "In our tests on five chlorides and bromides, the gap in r²SCAN with a U was up to 1.5 eV too narrow. We have tested no fluoride, whose gap may be several eV too narrow.", "r²SCAN+U can choose the wrong magnetic order, or give one to a crystal that really has none."], "caution": "The crystal's structure or ground state is in some doubt; see the notes after the results.", "values": {"filled_shells": {"Co 3d": {"electrons_per_atom": 7.1, "centre_eV": -2.1, "lower_mark_eV": -5.3, "upper_mark_eV": -0.1}, "Al 3p": {"electrons_per_atom": 0.5, "centre_eV": -5.89, "lower_mark_eV": -7.2, "upper_mark_eV": -4.1}, "F 2p": {"electrons_per_atom": 5.7, "centre_eV": -4.23, "lower_mark_eV": -6.3, "upper_mark_eV": -2.6}}, "shares_within_0.3_eV_of_the_valence_band_top_percent": {"Co 3d": 86, "F 2p": 13, "the rest": 1}, "shares_within_0.3_eV_of_the_conduction_band_bottom_percent": {"Co 3d": 96, "F 2p": 3, "the rest": 1}, "shares_of_the_highest_filled_state_percent": {"Co 3d": 84, "F 2p": 15}, "shares_of_the_lowest_empty_state_percent": {"Co 3d": 96, "F 2p": 3, "the rest": 1}}, "structure": {"cell": {"a": 7.102, "b": 7.363, "c": 10.155}, "sites": [["Fr", "4e", 0, 0.25, 0.6182], ["Co", "4a", 0, 0, 0], ["Al", "4c", 0.25, 0.25, 0.25], ["F", "4e", 0, 0.25, 0.294], ["F", "4e", 0, 0.25, 0.9213], ["F", "16j", 0.2108, 0.0769, 0.1284]], "relaxed_in": "r²SCAN+U (U = 2.3 eV on Co)", "starting_structure": "a guess, made by putting other elements into another crystal's structure, with its cell estimated from like compounds, by learned potentials and a fit to DFT's volumes"}, "ground_state": {"method": "r²SCAN+U", "program": "our DFT code", "energy_above_hull_meV_per_atom": 0, "magnetic_order": "antiferromagnetic"}, "notes_on_the_results": {"notes": ["The remaining notes are on the crystal's structure and ground state.", "The electrons with a U may settle in several states, and this is the lowest that a search found in this cell."]}, "run_times": {"this_property": ["Our DFT code, r²SCAN+U single point with density of states (18 atoms, 5×5×5 k-mesh, 11×11×11 k-mesh for the density of states, spin-polarised): 3.2 min on 16 vCPUs (Intel Xeon)."]}}